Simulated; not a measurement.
{"material": "bilayer NbS₃", "family": "van der Waals bilayers", "design": {"layer": "NbS3"}, "joint": "bilayer NbS₃", "method": "Two layers in vacuum, at 0 K, with their atoms and lattice relaxed in r²SCAN+rVV10 (PAW, 500 eV, and 700 eV for the lattice). They are also pressed up to 1.2 Å closer and relaxed again, and the lower minimum is kept. Stiffnesses are those between the layers' centres of mass, with each plane of atoms free to move as a whole, and that for shear is the mean of two directions. The parted layers keep the joint's lattice. Where a crystal has two unlike gaps that alternate, only one is calculated. Band gaps are found on a k-mesh, where any spin–orbit shift is r²SCAN's, and any shift to HSE06 is interpolated from a mesh that may be coarser. Energies and forces have no spin–orbit coupling or dipole correction. No other stacking, magnetic order or charge-density wave is sought.", "check_against_measurements": {"summary": "Against the shear modes of few-layer graphene, hBN and 18 stacks of chalcogenides, measured by Raman scattering or pump and probe, the mean shear stiffness was 38% off in a change between two of them, and it met the check's bar only without Bi₂Te₃ (Zhao et al., 2014), which had been set aside beforehand. It was too low in every case, and by 26 to 62% in the tellurides, among them MnBi₂Te₄ (Bartram et al., 2022), the only magnet or ternary, and one crystal's softer direction was threefold off (Froehlicher et al., 2017). Against breathing modes the normal stiffness was too low in 17 of 20 crystals, and most of its error is from Bi₂Te₃ and MnBi₂Te₄, whose measurements others contradict. The gap was 0.15 Å wider on average than 26 bulk crystals' (Crystallography Open Database), or 0.08 Å without the four whose outermost atoms are pnictogens. The work of separation missed its bar, and at 0.19 J/m² off in a change did no better than predicting none.", "properties": {"shear stiffness": {"bar": "met", "least_change_taken_as_resolved": "40%"}, "normal stiffness": {"bar": "missed, with an error in a change of 76% on all 20 crystals, against a bar of 28%, and 104% for predicting no change", "least_change_taken_as_resolved": "80%"}, "gap between the layers": {"bar": "missed, with an error in a change of 0.33 Å, against a bar of 0.15, and 0.64 for predicting no change", "least_change_taken_as_resolved": "0.35 Å"}}, "failed": {"work of separation": "an error in a change of 0.19 J/m², against a bar of 0.10 and 0.19 for predicting no change"}}, "start": "The layers began as they lie in a library's structure of the crystal, in space group 2, which a learned potential had relaxed. Their gap began at 3.23 Å. Once relaxed, they were pressed 1.2 Å closer and relaxed again, which led to the same energy, within 0.002 J/m².", "spins": "The calculation has no spin polarisation.", "k_mesh": [11, 8], "values": {"normal_stiffness_GPa_per_nm": 60.0, "breathing_mode_per_cm": 30.1, "breathing_mode_share_of_rigid_motion": 1.0, "shear_stiffness_GPa_per_nm": 18.9, "shear_modes_per_cm": [12.7, 20.2], "gap_between_outermost_nuclei_angstrom": 2.857, "nearest_atoms": "S–S", "nearest_distance_angstrom": 3.56, "work_of_separation_J_per_m2": 0.329, "rigid_pull_angstrom_and_J_per_m2": [[-0.3615, 0.0632], [-0.1815, 0.0132], [-0.0015, 0.0], [0.1785, 0.0088], [0.3585, 0.0294], [0.5385, 0.0556], [0.7185, 0.0833], [0.8985, 0.1102], [1.0785, 0.1351]], "one_layer_as_it_lies_in_the_joint": {"method": "HSE06 plus r²SCAN's spin–orbit shift", "band_gap_eV": 1.27}, "bilayer": {"method": "HSE06 plus r²SCAN's spin–orbit shift", "band_gap_eV": 1.19}}, "structure_before_relaxing": {"lattice_angstrom": [[5.0955, 0.0, 0.0], [-0.0062, 6.7722, 0.0], [0.0, 0.0, 30.24]], "symbols": ["Nb", "Nb", "Nb", "S", "S", "S", "S", "Nb", "S", "S", "S", "S", "S", "S", "S", "S", "Nb", "Nb", "Nb", "S", "S", "S", "S", "Nb", "S", "S", "S", "S", "S", "S", "S", "S"], "positions_angstrom": [[1.85, 5.791, 9.015], [4.405, 1.018, 11.723], [1.854, 2.723, 8.945], [0.817, 0.854, 7.519], [2.897, 4.288, 7.281], [4.396, 5.89, 9.953], [0.86, 4.289, 7.235], [4.401, 4.086, 11.793], [1.854, 4.191, 10.938], [1.858, 0.919, 10.785], [2.842, 0.853, 7.466], [0.299, 2.52, 13.504], [3.358, 2.521, 13.457], [4.401, 2.618, 9.801], [3.412, 5.956, 13.272], [0.342, 5.954, 13.219], [3.015, 5.828, 18.517], [0.475, 1.054, 21.225], [3.02, 2.76, 18.447], [1.983, 0.891, 17.021], [4.062, 4.325, 16.783], [0.466, 5.926, 19.455], [2.026, 4.326, 16.736], [0.47, 4.122, 21.295], [3.019, 4.227, 20.439], [3.024, 0.956, 20.287], [4.008, 0.889, 16.968], [1.464, 2.556, 23.005], [4.523, 2.558, 22.959], [0.47, 2.655, 19.302], [4.578, 5.993, 22.774], [1.507, 5.991, 22.721]], "layer": [0, 0, 0, 0, 0, 0, 0, 0, 0, 0, 0, 0, 0, 0, 0, 0, 1, 1, 1, 1, 1, 1, 1, 1, 1, 1, 1, 1, 1, 1, 1, 1]}, "structure": {"lattice_angstrom": [[4.9999, 0.0012, 0.0], [-0.0045, 6.746, 0.0], [0.0, 0.0, 30.24]], "symbols": ["Nb", "Nb", "Nb", "S", "S", "S", "S", "Nb", "S", "S", "S", "S", "S", "S", "S", "S", "Nb", "Nb", "Nb", "S", "S", "S", "S", "Nb", "S", "S", "S", "S", "S", "S", "S", "S"], "positions_angstrom": [[1.813, 5.767, 9.221], [4.318, 1.04, 11.891], [1.816, 2.746, 9.145], [0.806, 0.861, 7.708], [2.835, 4.289, 7.463], [4.313, 5.874, 10.155], [0.821, 4.287, 7.438], [4.312, 4.064, 11.974], [1.813, 4.179, 11.135], [1.818, 0.933, 10.959], [2.818, 0.863, 7.695], [0.289, 2.516, 13.692], [3.277, 2.511, 13.629], [4.316, 2.633, 9.982], [3.302, 5.952, 13.408], [0.313, 5.947, 13.425], [2.964, 5.781, 18.35], [0.47, 1.052, 21.021], [2.971, 2.757, 18.268], [1.969, 0.873, 16.816], [4.006, 4.31, 16.613], [0.465, 5.886, 19.282], [1.994, 4.303, 16.549], [0.467, 4.073, 21.097], [2.966, 4.188, 20.259], [2.97, 0.947, 20.087], [3.981, 0.869, 16.834], [1.461, 2.532, 22.804], [4.448, 2.531, 22.778], [0.47, 2.641, 19.106], [4.465, 5.958, 22.547], [1.477, 5.958, 22.533]], "layer": [0, 0, 0, 0, 0, 0, 0, 0, 0, 0, 0, 0, 0, 0, 0, 0, 1, 1, 1, 1, 1, 1, 1, 1, 1, 1, 1, 1, 1, 1, 1, 1]}, "run_times": ["r²SCAN+rVV10 relaxation of the lattice in the DFT code, 2 runs (32 atoms): 572 to 2,172 s each on 16 vCPUs (AMD EPYC, Intel Xeon).", "r²SCAN+rVV10 relaxation, 3 runs (16 to 32 atoms): 37 to 191 s each on 16 vCPUs (AMD EPYC).", "r²SCAN+rVV10 single points, 16 runs (32 atoms): 77 to 699 s each on 16 vCPUs (AMD EPYC, Intel Xeon).", "r²SCAN+rVV10 band edges, 4 runs (16 to 32 atoms): 13 to 48 s each on 16 vCPUs (AMD EPYC, Intel Xeon).", "r²SCAN spin–orbit band edges, 2 runs (16 to 32 atoms): 186 to 389 s each on 60 vCPUs (Intel Xeon).", "HSE06 band edges, 2 runs (16 to 32 atoms): 179 to 1,235 s each on 16 vCPUs (AMD EPYC)."]}